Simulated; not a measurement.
{"formula": "Zn3BeTe4", "space_group": "P-43m", "property": "thermal expansion", "method": {"name": "the quasi-harmonic approximation to first order (Grüneisen's relation), by finite displacements in r²SCAN+rVV10", "program": "The DFT code for the forces and stresses, with our own scripts for the phonons and their sums", "known_error": "In our test of r²SCAN on 31 insulators without moments, mostly simple and all bonded in three dimensions, the mean coefficient near 300 K was typically 9% from the measured one, and nine in ten were within 20%."}, "notes": ["The phonons are frozen waves at 5 special wavevectors, in supercells of up to 32 atoms, with the crystal pulled and pushed by up to 0.8%.", "The modes and the stiffness are kept as at 0 K, so above 300 K a real crystal's coefficient usually rises further than these do.", "The full quasi-harmonic approximation, which lets the crystal soften as it swells and here, as a simplification, takes each frequency as a straight line in the strain, tends to overshoot in insulators.", "The listed modes are at the volume of 0 K, and their Grüneisen parameters are for pressure from all sides. A single mode's is less sure than a group's, above all at a low frequency.", "Left out are defects, melting and other changes of phase, and any anharmonicity beyond the modes' shift with strain.", "A mean coefficient is over the directions, and at one temperature unless a range is named. The bulk moduli are Reuss's bound. Those at 0 and 300 K are the static lattice's at those temperatures' volumes, so they have only the softening that comes from swelling. The modes are grouped by frequency, and their Grüneisen parameters are weighted by heat capacity. Those, the thermal pressures and any compliances are at the volume of 0 K with zero-point motion, and the mean coefficient is the thermal pressure over three times the modulus there.", "Wavevectors q are in the reciprocal axes of the conventional cell.", "The values leave out spin–orbit coupling.", "The remaining notes are on the crystal's structure and ground state.", "The gap in r²SCAN+rVV10 is typically 20 to 30% too narrow, by our tests.", "With spin–orbit coupling a gap in r²SCAN+rVV10 is usually too narrow, so it needn't be nearer the real one than the gap without."], "structure": {"cell": {"a": 5.972}, "sites": [["Zn", "3c", 0, 0.5, 0.5], ["Be", "1a", 0, 0, 0], ["Te", "4e", 0.2393, 0.2393, 0.2393]], "relaxed_in": "r²SCAN+rVV10", "starting_structure": "a calculated one, made by putting other elements into a structure from the Materials Project or the Crystallography Open Database and relaxing it with the learned potential PET-OMat"}, "values": {"mean_linear_expansion_at_300_K_1e-6_per_K": 8.5, "mean_linear_expansion_by_temperature_1e-6_per_K": {"100 K": 4.6, "200 K": 7.6, "300 K": 8.5, "400 K": 8.9, "500 K": 9.1, "700 K": 9.3, "1000 K": 9.4, "1300 K": 9.5}, "mean_linear_expansion_from_300_to_1000_K_1e-6_per_K": 9.2, "fully_quasi_harmonic_expansion_at_300_K_1e-6_per_K": 8.9, "mean_gruneisen_parameter_at_300_K": 0.94, "mean_frequency_by_third_of_the_modes_cm-1": {"lowest": 63, "middle": 151, "highest": 273}, "gruneisen_parameter_by_third_of_the_modes": {"lowest": -0.1, "middle": 1.4, "highest": 1.7}, "part_of_mean_expansion_by_third_of_the_modes_1e-6_per_K": {"lowest": -0.4, "middle": 4.2, "highest": 4.7}, "thermal_pressure_at_300_K_MPa_per_K": 1.4, "zero_point_swelling_percent_of_volume": 0.47, "volume_at_300_K_Å3_per_atom": 26.88, "density_at_300_K_g_per_cm3": 5.53, "static_bulk_modulus_GPa": 54, "bulk_modulus_at_0_K_GPa": 54, "bulk_modulus_at_300_K_GPa": 53, "heat_capacity_at_constant_pressure_at_300_K_J_per_K_mol_atoms": 23.5, "specific_heat_at_300_K_J_per_g_K": 0.263, "calculated_wavevectors": [{"at": "q = (1/4, 0, 0)", "percent_of_zone": 12.5, "modes_as_cm-1_and_gruneisen_parameter": [[33, 0.2], [33, 0.2], [51, 1.3], [61, -0.7], [61, -0.7], [67, -0.3], [79, -0.4], [79, -0.4], [81, -0.4], [133, 1.3], [141, 1.3], [143, 1.3], [174, 1.69], [174, 1.69], [183, 1.69], [183, 1.69], [183, 1.7], [186, 1.94], [186, 1.94], [190, 1.91], [205, 1.2], [408, 1.73], [408, 1.73], [428, 1.53]]}, {"at": "q = (1/4, 1/4, 0)", "percent_of_zone": 25.0, "modes_as_cm-1_and_gruneisen_parameter": [[34, -0.2], [47, 0.3], [62, -0.6], [65, -0.5], [69, -0.1], [73, 0.9], [76, -0.2], [79, -0.2], [92, 0.0], [128, 1.2], [131, 1.3], [138, 1.3], [173, 1.61], [176, 1.7], [177, 1.82], [183, 1.76], [184, 1.83], [186, 1.88], [190, 1.67], [192, 1.84], [201, 1.31], [406, 1.75], [409, 1.72], [422, 1.57]]}, {"at": "q = (1/2, 1/4, 0)", "percent_of_zone": 25.0, "modes_as_cm-1_and_gruneisen_parameter": [[53, -0.1], [54, -0.2], [63, 0.1], [64, -0.2], [69, 0.1], [75, -0.1], [86, 0.2], [90, 0.2], [100, 1.0], [111, 1.1], [129, 1.2], [133, 1.2], [171, 1.62], [174, 1.6], [177, 1.82], [183, 1.82], [184, 1.81], [185, 1.91], [192, 1.71], [193, 1.8], [200, 1.31], [402, 1.77], [405, 1.76], [421, 1.58]]}, {"at": "q = (1/2, 1/4, 1/4)", "percent_of_zone": 25.0, "modes_as_cm-1_and_gruneisen_parameter": [[49, -0.8], [53, -0.5], [57, 0.0], [59, -0.1], [63, -0.2], [68, -0.1], [76, 0.1], [84, 0.2], [114, 0.9], [122, 1.1], [132, 1.0], [135, 1.1], [174, 1.62], [175, 1.65], [178, 1.79], [183, 1.78], [185, 1.89], [185, 1.82], [192, 1.69], [192, 1.83], [196, 1.37], [408, 1.73], [409, 1.73], [420, 1.6]]}, {"at": "q = (1/2, 1/2, 1/4)", "percent_of_zone": 12.5, "modes_as_cm-1_and_gruneisen_parameter": [[49, -0.8], [51, -0.6], [54, -0.6], [54, -0.6], [61, -0.1], [65, 0.0], [65, 0.0], [69, -0.1], [126, 0.8], [133, 1.1], [133, 1.1], [136, 1.1], [175, 1.62], [176, 1.77], [184, 1.81], [184, 1.81], [185, 1.42], [185, 1.86], [185, 1.81], [192, 1.69], [192, 1.69], [412, 1.7], [412, 1.7], [422, 1.62]]}]}, "ground_state": {"method": "r²SCAN+rVV10", "program": "dft", "energy_above_hull_meV_per_atom": 12, "magnetic_order": "none"}, "notes_on_the_results": {"notes": ["As a check, a set that samples the zone more coarsely (2 special wavevectors, in supercells of up to 32 atoms) gives a mean coefficient of 8.5 × 10⁻⁶/K and a mean Grüneisen parameter of 0.94, both at 300 K. Both sets were chosen by the learned potentials PET-OMAD and PET-MAD, which give 8.9 and 9.3 × 10⁻⁶/K for the mean coefficient at 300 K, on structures that the potentials relaxed and DFT didn't.", "In the coarser set of wavevectors, the Grüneisen parameters of the groups of modes differ by up to 0.02, and their mean frequencies by up to 1%.", "Modes with a negative Grüneisen parameter cancel 8% of what the rest adds to the mean coefficient. In the coarser set that share is 8%.", "In DFT the crystal has no imaginary mode at the wavevectors that were calculated for these numbers, near the volume that zero-point motion gives it. It is stable throughout the zone in the learned potentials PET-OMAD, PET-MAD and PET-OMat, on structures that the potentials relaxed and DFT didn't.", "A separate calculation of its harmonic spectrum, by frozen waves, found no imaginary mode at its own wavevectors."]}, "run_times": {"this_property": ["The learned potential PET-OMAD, relaxation, and quasi-harmonic phonons in supercells (8-atom unit cell): 38 s on 4 vCPUs (Intel Xeon).", "The learned potential PET-MAD, relaxation, and quasi-harmonic phonons in supercells (8-atom unit cell): 56 s on 4 vCPUs (Intel Xeon).", "The learned potential PET-OMat, relaxation, and quasi-harmonic phonons in supercells (8-atom unit cell): 39 s on 4 vCPUs (Intel Xeon).", "r²SCAN+rVV10 single point, 8 runs (8 atoms, 108 k-points): 6 to 9 s each on 4 vCPUs (AMD EPYC), summing to 61 s.", "r²SCAN+rVV10 single point, 58 runs (32 atoms): from 26 s (30 k-points) to 62 s (36 k-points) on 16 vCPUs (AMD EPYC), summing to 34 min.", "Together these used 9.3 vCPU-hours."]}}